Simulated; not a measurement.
{"formula": "Cr4RhIr", "space_group": "F-43m", "property": "electric field gradients and quadrupole couplings", "method": {"name": "r²SCAN", "program": "dft", "known_error": "In our tests on 74 crystals, 83 quadrupole couplings of various elements lay typically 10% from the measured ones, and within 25% four times in five, though small ones can be far off."}, "notes": ["The gradients are for atoms at rest. Vzz is the tensor's principal value of largest size. A coupling is the size of eQVzz/h, for the isotope's tabulated quadrupole moment Q (Stone, IAEA, INDC(NDS)-0833, 2021).", "Spin–orbit coupling is left out, which can move the gradients at and beside Ir. In our tests it moved some heavy elements' by next to nothing, and Bi's in Bi₂Se₃ by over half.", "The remaining notes are on the crystal's structure and ground state.", "r²SCAN puts the magnetic metals Cr, Fe and Co too low in energy beside many of their compounds, so one that has been made can seem unstable, most of all where that element is among its competing phases."], "values": {"sites": {"Cr": {"Vzz_1e21_V_per_m2": -6.14, "asymmetry": 0.0, "Vzz_axis": "along ⟨111⟩", "isotope": "53Cr", "quadrupole_coupling_size_MHz": 22.3, "highest_NQR_line_MHz": 11.1}, "Rh": {"Vzz_1e21_V_per_m2": 0.0}, "Ir": {"Vzz_1e21_V_per_m2": 0.0}}}, "structure": {"cell": {"a": 6.629}, "sites": [["Cr", "16e", 0.6271, 0.6271, 0.6271], ["Rh", "4a", 0, 0, 0], ["Ir", "4c", 0.25, 0.25, 0.25]], "relaxed_in": "r²SCAN", "starting_structure": "a calculated one from the Alexandria database"}, "ground_state": {"method": "r²SCAN", "program": "dft", "energy_above_hull_meV_per_atom": 219, "magnetic_order": "none"}, "notes_on_the_results": {"notes": ["Among the atoms of Cr, Vzz lies along 4 different directions.", "By Löwdin's projections, Cr's d orbitals hold 5.22 electrons, and dxy + dx²−y² − (dxz + dyz)/2 − dz² is −0.35, with z along the axis of Vzz. These counts move charge from anions to cations, so they compare only between sites with like neighbours, and to about 0.03 electron. A positive imbalance makes Vzz more positive, but uneven p orbitals, which aren't counted, often outweigh it."]}, "run_times": {"this_property": ["r²SCAN single point with electric field gradients, 2 runs (6 atoms): 14 s (14×14×14 k-mesh) and 22 s (5,488 k-points) on 4 vCPUs (AMD EPYC).", "r²SCAN single point (6 atoms, 11×11×11 k-mesh): 11 s on 4 vCPUs (AMD EPYC).", "Together these used 3.1 vCPU-minutes."]}}